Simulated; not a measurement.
{"defect": "C in place of N", "passivant": "H", "place": "3.9 Å into the GaN from interface 1, the Ga face, (0001), of GaN under Si₃N₄", "stack": "Si₃N₄ on the polar faces of GaN", "series": ["H beside an impurity on one N site of GaN (at N104) in a stack of Si₃N₄ on the polar faces of GaN, by the impurity", "H beside C on the N site of GaN in a stack of Si₃N₄ on the polar faces of GaN, by its depth at interface 1, the Ga face, (0001), of GaN under Si₃N₄"], "model": "The clean cell has 292 atoms and is 11.5 × 11.5 Å in the plane. It repeats 12 Å of GaN and 11 Å of amorphous Si₃N₄, with no vacuum. In the plane the GaN has r²SCAN's lattice constant (a = 3.184 Å). The film is one small network of about 3.0 g/cm³, which stands in for the glass. 10% of its atoms are H, which its band edges and permittivity leave out. Interface 1 has 13 Ga–N bonds to the film. Interface 2 has seven N–Si bonds to the film, with three threefold N atoms left unbonded to it. Both faces' bonding was chosen by counting electrons, to fill every bond and to offset the crystal's polarisation. In r²SCAN the highest filled level, which lies mostly on N in the film, is 0.4 eV over the channel's valence edge. The cell has one twofold N atom, five fourfold N atoms and one fivefold Si atom. The cell is one of 48 networks that were annealed by switching bonds under a model of springs, with 21 H atoms on chosen sorts of site. The learned potential PET-MAD relaxed the lowest, and r²SCAN chose among eight for a low energy, a clean gap, a small field in the channel and a usual density. The cell was aged until 47 anneals and pushes with PET-MAD proposed nothing that r²SCAN put 0.01 eV lower. r²SCAN then relaxed its atoms and its period. A real interface has many local structures, and this is only one.", "method": "Plane-wave PAW DFT in our DFT code, with waves that fade out about a cutoff of 510 eV and end at 561, the one k-point (¼, ¼, ¼) and 0.01 eV of Gaussian smearing. The meta-GGA r²SCAN and the screened hybrid HSE06 each relaxed all the atoms, at a fixed lattice. The learned potential PET-MAD, which knows no charge, relaxed 52 starts of the bare defect and 84 with the passivant, and proposed their forms. Rough neutral single points, and then the relaxed states' orbitals, suggested which charges could be stable with the Fermi level between about 0.0 and 3.5 eV on HSE06's scale below. No charge past ±4 was tried, nor past ±2 in a cell that differs from the clean one only by an O atom or an added H. r²SCAN relaxed the likeliest forms, and any that were built by rule, with the charge +3, +2, +1, 0 or −1 when bare and +2, +1 or 0 with the passivant. In each charge that the bare defect or the passivated one held, it also relaxed any new form among the lowest two that another learned potential found from those forms and 32 or more distortions. For the bare and the passivated defect that search had two rounds, whose starts and forms are counted together, repeats included. The second had more and other distortions, and handed up to twice as many forms to r²SCAN. HSE06 relaxed the lowest of them, and further starts. Each charge's lowest state was then solved again with a free spin and a search for lower electronic states. A charge counts only if it stays at the defect, and its periodic images are removed by this study's own solution of Komsa and Pasquarello's model for layered dielectrics. The single points are only of the charges that HSE06 holds. So small a cell can't show a shallow level. A layer's band edges are calculated apart, in the same functional on a k-mesh, and lined up by the potential at its inner atoms. They are the bulk material's, and lack a thin layer's confinement, though a monolayer's are those of the lone sheet. A crystal's have r²SCAN's shift from spin–orbit coupling, which nothing else has, and a glass's lie in the tails of its bands. No energy has vibrations or temperature.", "known_errors": "Against 10 measured activation energies of H₂'s reaction with dangling bonds and of the H's loss, with zero-point terms, HSE06 was 0.35 eV off on average (16% of their size). That missed our marks, but beat predicting no change between like cases. The others' mean misses were: HISS 0.36 eV (17%), r²SCAN 0.39 eV (18%). At the Si and Ge of a channel, its barriers counted from H₂ in the gas were on average 0.33 eV too low (21%), and its energies to free an H atom 0.48 eV too high (18%). Some of the measured barriers count from H₂ dissolved in the oxide, which could move that first error by 0.1 eV (6%) either way. Those are all in Si, SiGe, SiC or SiO₂, and no other material's, passivant's or step's energy was checked. r²SCAN's anharmonic X–H stretches were on average 2.6% from 12 measured ones, some of them on free surfaces. That failed our check, as it did no better between like cases than predicting no change. Against 10 measured levels of dangling bonds at Si and SiC under SiO₂, HSE06 was 0.58 eV off on average (28% of the gap). That failed our check, as it did no better between like cases than predicting no change. On Si its +1/0 levels were on average 0.31 eV too low (28%), and its 0/−1 levels 0.13 eV too high (12%). On SiC those of a C adatom over a second-layer C, which may not be the measured centre, were 2.01 eV too high (62%). On the hollow site, which was tried afterwards, its +1/0 level was 0.43 eV too low (13%), and its 0/−1 level 0.92 eV too high (28%). Against 46 measured levels of main-group defects in bulk crystals, placed in the middle of such stacks' channels, HSE06 gave a value for 43, and was 0.13 eV off on average (7% of the gap). That missed our marks, but beat predicting no change between like cases. Against 24 measured levels of transition metals placed likewise, HSE06 was 0.18 eV off on average (13% of the gap). That passed our check. Against 9 measured levels in insulators, which are less surely assigned, HSE06 gave a value for 7, and was 0.54 eV off on average (8% of the insulator's calculated gap), mostly too low. That missed our marks, but beat predicting no change between like cases. Against 36 measured valence offsets at insulators, HSE06 was 0.73 eV off on average (36% of their size), mostly too low. That missed our marks, but beat predicting no change between like cases. HSE06's isotropic hyperfine couplings were a median of 22% from 9 measured ones. That missed our marks, but beat predicting no change between like cases. This stack's HSE06 barrier for holes from amorphous Si₃N₄ into GaN, at its (0001) face, is 0.10 eV (23%) over the median of 4 laboratories' measurements, which span 1.6 eV. This stack's HSE06 barrier for holes from GaN into amorphous Si₃N₄, at its (000-1) face, is 0.51 eV (11% of the latter layer's calculated gap) under the median of 2 laboratories' measurements. At the nitride's K centre (a dangling bond on Si with three N behind it), HSE06 had the neutral's spin on that Si, as measured, at 6 of 6 sites, and the measured negative U at 2 of 6 sites (with no value at 1). The mean of its two levels was 1.22 eV too low (27% of the gap). This is no independent check. A 4×4 k-mesh moved r²SCAN's formation energies of seven defects by up to 0.03 eV (about 1%) in a stack on Si that is 12 Å wide, and a Si vacancy's by 0.18 eV (about 5%) in one of 11 Å. The search for forms had one round unless the method says two, and it can miss a lower one, above all in a glass. After one round, a harder search put some charge over 0.1 eV lower in r²SCAN in 18 of 70 random defects, by 0.55 eV on average (19% of those formation energies) and up to 1.3. After two, a third round did so in 8 of 50 others, by 0.47 eV on average (23% of those formation energies) and up to 1.0. A state with fewer than two unpaired electrons had our DFT code's light search for lower electronic states, and its standard one lowered none of 180 such states. In 139 defects, VASP's r²SCAN levels on the same structures differed by 0.02 eV on average (0.8% of the first layer's HSE06 gap). In 73 cases drawn at random, a wider search from another seed found a passivated form over 0.1 eV lower in r²SCAN for 21, by up to 3.44 eV (74% of its binding energy). In 69 cases, VASP's r²SCAN binding energy on the same structures differed by 0.03 eV on average (0.5%).", "notes": ["The lone interstitial: In HSE06's charge +1 it brings the new bonds N5–Ga50 and N65–H293.", "In HSE06 the valence band of amorphous Si₃N₄ reaches into the gap of GaN, to 0.55 eV, so a level or a Fermi level under that lies in that band.", "With the passivant: Other charges were tried only in r²SCAN, which gave none that HSE06 took up. This cell can't show a shallow level."], "conventions": "Edges, levels and orbitals count from each functional's own valence edge of GaN, where that layer comes nearest to the bare defect, though a lone interstitial inside that layer counts from the edge at its own place. A built-in field makes that edge vary with depth, which moves any energy that changes the charge. A binding energy is what it takes to remove the passivant, and a reaction energy is negative where passivation gives energy off. An energy at an edge or at mid-gap has the Fermi level there in GaN, and each defect in its lowest held charge. Atoms keep their numbers in the clean stack, added ones follow those, and z runs across the layers. Each near atom is at its periodic image nearest the defect, so a bond may cross the cell's edge. An IAO charge is an atom's charge in our DFT code's intrinsic atomic orbitals.", "band_edges_eV": {"HSE06": {"GaN": {"valence": 0.0, "conduction": 3.21}, "amorphous Si₃N₄": {"valence": 0.55, "conduction": 5.0}}, "HISS": {"GaN": {"valence": 0.0, "conduction": 4.06}, "amorphous Si₃N₄": {"valence": 0.45, "conduction": 5.73}}, "TASK": {"GaN": {"valence": 0.0, "conduction": 3.11}, "amorphous Si₃N₄": {"valence": 0.64, "conduction": 5.15}}, "r²SCAN": {"GaN": {"valence": 0.0, "conduction": 2.36}, "amorphous Si₃N₄": {"valence": 0.61, "conduction": 4.16}}, "G₀W₀ from HSE06, in the bulk crystal, on HSE06's scale, with no like correction to the defect's levels": {"known_error": "G₀W₀'s edges aren't shown to be better than the hybrids'. It has no vertex terms or vibrations, its gap of Si is 1.41 eV, or 26% over the 1.12 measured at room temperature, and a start from r²SCAN made seven crystals' gaps 6 to 15% narrower.", "GaN": {"valence": -0.8, "conduction": 3.11}}}, "binding_energy_eV": {"against a free H atom": {"with both in charge 0": {"HSE06": 3.35, "HISS": 3.41, "r²SCAN": 3.21}, "at the valence edge": {"HSE06": 3.35, "HISS": 3.41, "r²SCAN": 3.21}, "at mid-gap": {"HSE06": 2.65, "HISS": 2.64, "r²SCAN": 2.53}, "at the conduction edge": {"HSE06": 1.04, "HISS": 0.61, "r²SCAN": 1.35}}, "against interstitial H, as found at one place 4.9 Å into the GaN": {"at the valence edge, where HSE06 gives that the charge +1": {"HSE06": -0.36, "r²SCAN": 0.07}, "at mid-gap, where HSE06 gives that the charge +1": {"HSE06": 0.54, "r²SCAN": 0.58}, "at the conduction edge, where HSE06 gives that the charge +1": {"HSE06": 0.54, "r²SCAN": 0.58}}}, "reaction_energy_at_mid-gap_eV": {"exchanging atoms with H₂ molecules": {"HSE06": -0.38, "HISS": -0.38, "r²SCAN": -0.2}}, "effect on the gap of GaN": {"bare, it has a deep level in the gap; with the passivant, it is neutral across the gap": ["HSE06", "HISS", "r²SCAN"]}, "lowest_held_charges_as_the_Fermi_level_rises_through_that_gap": {"bare": {"HSE06": ["0", "−1"], "HISS": ["0", "−1"], "TASK": ["0", "−1"], "r²SCAN": ["0", "−1"]}, "passivated": {"HSE06": ["0"], "HISS": ["0"], "r²SCAN": ["0"]}}, "charge_transition_levels_eV": {"bare": {"0/−1": {"HSE06": 0.9, "HISS": 1.26, "TASK": 0.53, "r²SCAN": 0.51}}, "passivated": "No deep level was found."}, "agreement_of_the_functionals": {"spread_of_the_binding_energy_at_mid-gap": "0.12 eV, or 5% of HSE06's binding energy", "all_give_the_reaction_with_the_elements_one_sign": true, "all_give_one_effect_on_the_gap": true}, "bare_at_mid-gap_in_HSE06": [{"charge": "−1", "net_spin_moment_mu_B": 0, "atoms": [{"atom": "C293", "bonds_angstrom": {"Ga108": 1.925, "Ga118": 1.925, "Ga89": 1.934, "Ga120": 1.94}, "bond_angles_degrees": [106.7, 107.2, 109.7, 110.3, 110.7, 112.1], "iao_charge": -0.97}], "new_bonds_angstrom": {"Ga89–C293": 1.93, "Ga108–C293": 1.92, "Ga118–C293": 1.92, "Ga120–C293": 1.94}, "largest_move_of_a_host_atom_angstrom": {"within 5 Å": 0.04, "beyond": 0.05}, "localised_orbitals": [{"eV": 0.58, "spin": "both", "filling": 1.0, "share_on_the_near_atoms": 0.62, "largest_shares": {"C293": 0.23, "N5": 0.07, "Ga118": 0.05, "N96": 0.05}}, {"eV": 0.6, "spin": "both", "filling": 1.0, "share_on_the_near_atoms": 0.68, "largest_shares": {"C293": 0.27, "N1": 0.06, "N75": 0.05, "Ga108": 0.05}}], "included_correction_for_periodic_images_eV": 0.1}], "passivated_in_HSE06": [{"charge": "0", "net_spin_moment_mu_B": 0, "atoms": [{"atom": "C293", "bonds_angstrom": {"H294": 1.096, "Ga108": 1.972, "Ga118": 2.004, "Ga120": 2.053}, "bond_angles_degrees": [71.7, 88.6, 106.0, 108.0, 113.7, 162.1], "iao_charge": -0.95}, {"atom": "H294", "bonds_angstrom": {"C293": 1.096, "Ga89": 1.936}, "bond_angles_degrees": [81.2], "iao_charge": 0.23}], "new_bonds_angstrom": {"Ga89–H294": 1.94, "Ga108–C293": 1.97, "Ga118–C293": 2.0, "Ga120–C293": 2.05, "C293–H294": 1.1}, "largest_move_of_a_host_atom_angstrom": {"within 5 Å": 0.15, "beyond": 0.04}, "included_correction_for_periodic_images_eV": 0.0, "near_atoms_angstrom": {"C293": [-0.42, -0.24, 0.26], "H294": [0.42, 0.24, -0.26], "Ga89": [-0.6, -0.34, -1.8], "Ga120": [-0.1, 1.6, 1.11], "Ga108": [0.83, -1.63, 0.89], "Ga118": [-2.27, -0.78, 0.79], "N97": [1.66, 1.99, 0.32], "N75": [-0.12, 1.47, -2.38], "N96": [2.59, -1.1, 0.25], "N63": [0.77, -1.6, -2.36], "Ga82": [1.64, 1.98, -1.67], "N105": [-1.42, 2.78, 0.29], "Ga111": [2.98, 0.68, 0.94], "Ga81": [2.55, -1.09, -1.69], "N123": [0.82, -1.56, 2.81], "N103": [0.39, -3.42, 0.25], "Ga149": [-0.51, -0.28, 3.44], "N133": [-2.26, -0.79, 2.72], "N101": [-2.73, -2.59, 0.2]}}], "hydrogen's_vibrations_in_r²SCAN": {"charge": "0", "harmonic_modes_of_its_H_with_all_other_atoms_held_per_cm": [613, 989, 2897], "their_zero_point_energy_eV": {"H": 0.279, "D": 0.197}}, "higher_forms_with_the_passivant": {"charge 0": {"r²SCAN": [{"eV_higher": 0.66, "net_spin_moment_mu_B": 0, "new_bonds_angstrom": {"Ga89–C293": 1.95, "N105–H294": 1.02, "Ga108–C293": 1.97, "Ga118–C293": 1.94, "Ga120–C293": 1.92, "Ga120–H294": 1.88}, "broken_bonds_angstrom": {"N105–Ga120": 2.7}}, {"eV_higher": 0.7, "net_spin_moment_mu_B": 0, "new_bonds_angstrom": {"Ga89–C293": 1.95, "N97–H294": 1.03, "Ga108–C293": 1.94, "Ga118–C293": 1.97, "Ga120–C293": 1.92, "Ga120–H294": 1.87}, "broken_bonds_angstrom": {"N97–Ga120": 2.62}}, {"eV_higher": 0.81, "net_spin_moment_mu_B": 0, "new_bonds_angstrom": {"Ga89–C293": 1.96, "Ga108–C293": 1.92, "Ga118–C293": 1.92, "Ga120–C293": 1.94, "N133–H294": 1.02, "Ga149–H294": 1.91}, "broken_bonds_angstrom": {"N133–Ga149": 2.74}}, {"eV_higher": 0.87, "net_spin_moment_mu_B": 0, "new_bonds_angstrom": {"Ga89–C293": 1.94, "N97–H294": 1.03, "Ga108–C293": 1.93, "Ga118–C293": 1.95, "Ga120–C293": 1.91}}]}}, "charges_tried_and_not_held_with_the_passivant": {"r²SCAN": {"+1": "a hole lay in the stack's own filled states, wholly or in part"}}, "run_times": ["r²SCAN relaxation in our DFT code, 19 runs (292 to 293 atoms): 60 to 903 s each on 16 vCPUs (AMD EPYC, Intel Xeon).", "search of the defect's forms with the learned potential PET-MAD, 6 runs (292 to 293 atoms): 232 to 725 s each on 16 vCPUs (AMD EPYC, Intel Xeon).", "r²SCAN single point with a search for lower states in our DFT code, 4 runs (292 to 293 atoms): 124 to 408 s each on 16 vCPUs (AMD EPYC, Intel Xeon).", "r²SCAN rough single points on the proposed forms in our DFT code, 18 runs (292 to 293 atoms): 27 to 339 s each on 16 vCPUs (AMD EPYC, AMD EPYC 9755, AMD EPYC 9R45, Intel Xeon, Intel Xeon 6975P-C).", "r²SCAN relaxation in our DFT code, 39 runs (292 to 293 atoms): 12 to 40 s each on one H100.", "relaxations with a learned potential, and not DFT, 12 runs (292 to 293 atoms): 5 to 16 s each on one shared H100.", "r²SCAN single point with a search for lower states in our DFT code, 3 runs (292 to 293 atoms): 12 to 24 s each on one H100.", "HSE06 relaxation in our DFT code (292 atoms): 520 s on 16 vCPUs (AMD EPYC).", "HSE06 single point with a search for lower states in our DFT code (292 atoms): 599 s on 32 vCPUs (AMD EPYC).", "HSE06 relaxation in our DFT code, 7 runs (292 to 293 atoms): 17 to 50 s each on one H100.", "HSE06 single point with a search for lower states in our DFT code, 7 runs (292 to 293 atoms): 39 to 367 s each on one H100.", "HISS single point with a search for lower states in our DFT code, 3 runs (292 to 293 atoms): 53 to 80 s each on one H100.", "HISS single point with a search for lower states in our DFT code (292 atoms): 620 s on 32 vCPUs (AMD EPYC).", "TASK single point with a search for lower states in our DFT code, 2 runs (292 atoms): 20 to 27 s each on one H100.", "TASK single point with a search for lower states in our DFT code (292 atoms): 135 s on 16 vCPUs (AMD EPYC).", "r²SCAN displacements of hydrogen in our DFT code (293 atoms): 355 s on 16 vCPUs (AMD EPYC 9755)."]}